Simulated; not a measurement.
{"formula": "Cs2CaCl4", "space_group": "I4/mmm", "property": "spin–orbit splittings at the band edges", "method": {"name": "r²SCAN with spin–orbit coupling", "program": "dft", "known_error": "In our tests on 11 semiconductors with no atom heavier than tellurium, r²SCAN's split-off energies were typically 5% under the measured ones (in Carrier and Wei, arXiv:cond-mat/0403409), while its gaps are usually too narrow, and its spin splittings have had only one test against measurement (Sakano et al., arXiv:1205.3005)."}, "notes": ["The bands, and so the gap, were made self-consistent with spin–orbit coupling, with no atom moved.", "The crystal has an inversion, which with time reversal keeps every level twofold, so no band's spins are split.", "Coordinates of k are in the reciprocal axes of the conventional cell.", "The remaining notes are on the crystal's structure and ground state.", "The gap of a halide in r²SCAN+rVV10 is typically 25 to 35% too narrow, by our tests."], "structure": {"cell": {"a": 5.329, "c": 17.151}, "sites": [["Cs", "4e", 0, 0, 0.3568], ["Ca", "2a", 0, 0, 0], ["Cl", "4c", 0, 0.5, 0], ["Cl", "4e", 0, 0, 0.1584]], "relaxed_in": "r²SCAN+rVV10", "starting_structure": "a calculated one from the Materials Project"}, "values": {"r²SCAN_gap_without_the_coupling_eV": 5.9, "r²SCAN_gap_with_the_coupling_eV": 5.89, "valence_top_at": "zone-boundary point k = (0.5, 0.5, 0)", "conduction_bottom_at": "Γ", "valence_spin_splitting_meV": 0, "valence_spin_splitting_coefficient_α_eV_Å": 0, "conduction_spin_splitting_meV": 0, "conduction_spin_splitting_coefficient_α_eV_Å": 0}, "ground_state": {"method": "r²SCAN+rVV10", "program": "dft", "energy_above_hull_meV_per_atom": 7, "magnetic_order": "none"}, "notes_on_the_results": {"notes": ["Without the coupling, neither edge is a threefold level that lies clear of the other bands, so no split-off energy is given."]}, "run_times": {"this_property": ["r²SCAN single point, 2 runs (7 atoms): 3 s (36 k-points) and 5 s (147 k-points) on 4 vCPUs (AMD EPYC).", "r²SCAN single point with band energies, 2 runs (7 atoms, 36 k-points): 3 s (bands at 14 k-points) and 10 s (bands at 50 k-points) on 4 vCPUs (AMD EPYC).", "r²SCAN+SOC single point with band energies (7 atoms, 36 k-points, with a search for the band edges over many further k-points): 8 s on 16 vCPUs (Intel Xeon).", "Together these used 3.5 vCPU-minutes."]}}